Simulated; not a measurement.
{"formula": "FePt3", "space_group": "Pmmn", "property": "orbital make-up of the electronic states", "method": {"name": "r²SCAN, with Löwdin's projections of the states", "program": "our DFT code", "known_error": "In our tests on 61 crystals, our DFT code and VASP agreed within 0.05 eV on a centre and 1 point on a share nine times in ten, but another choice of orbitals often changes a share by 10 to 60% of itself, and typically moves a centre by 0.1 eV, or by 0.3 for an early metal's d and 0.7 for a metal's p."}, "notes": ["Our DFT code projects the states on free atoms' orbitals, made orthogonal by Löwdin's method, and our own script averages over energy, so counts and shares are approximate.", "A shell's centre is the mean energy of the middle 80% of its filled states, over all its element's atoms, and its marks are the means around their 10% and 90% points. Its count includes its share of the bonds, so a formally empty shell has one too.", "Energies are from the Fermi level, and states are counted down to −12 eV. A shell may have gaps between its marks, so its centre is a mean and needn't be a level. Weight in a distant band can pull a mark far out, and the centre too.", "Densities of states are of both spins, and are converged to about 5%, except beside narrow peaks and in dips. Those at the Fermi level are averaged over about 0.1 eV, so beside a steep edge they take in its tail.", "The rest of the states lies in shells that aren't named, such as most elements' outer s, or in no orbital, as between the atoms. Most metals' empty p shells aren't projected on, so their neighbours' counts and shares take in part of that weight.", "These states are calculated without spin–orbit coupling, which would split Pt 5d.", "The remaining notes are on the crystal's structure and ground state.", "r²SCAN puts the magnetic metals Cr, Fe and Co too low in energy beside many of their compounds, so one that has been made can seem unstable, most of all where that element is among its competing phases.", "r²SCAN can give a metal moments that are too large, or that the real one lacks, and can choose the wrong order."], "structure": {"origin_choice": 2, "cell": {"a": 4.465, "b": 5.519, "c": 4.777}, "sites": [["Fe", "2a", 0.25, 0.25, 0.17], ["Pt", "2b", 0.25, 0.75, 0.1643], ["Pt", "4e", 0.25, 0.0036, 0.6697]], "relaxed_in": "r²SCAN", "starting_structure": "a calculated one from the Alexandria database"}, "values": {"filled_shells": {"Fe 3d": {"electrons_per_atom": 6.4, "centre_eV": -3.85, "lower_mark_eV": -5.9, "upper_mark_eV": -1.2}, "Pt 5d": {"electrons_per_atom": 9.0, "centre_eV": -3.54, "lower_mark_eV": -6.2, "upper_mark_eV": -0.9}}, "states_at_the_fermi_level_per_eV_per_atom": 0.65, "mean_states_per_eV_per_atom_in_ranges_from_the_fermi_level": {"−1.5 to 0 eV": 1.08, "−0.3 to 0 eV": 0.78, "0 to 0.3 eV": 0.59, "0 to 1.5 eV": 0.89}, "shares_at_the_fermi_level_percent": {"Pt 5d": 75, "Fe 3d": 11, "the rest": 14}, "states_at_the_fermi_level_per_eV_per_atom_of_its_element": {"Fe 3d": 0.29, "Pt 5d": 0.65}}, "ground_state": {"method": "r²SCAN", "program": "our DFT code", "energy_above_hull_meV_per_atom": 64, "magnetic_order": "ferromagnetic"}, "notes_on_the_results": {"notes": ["Within 1.5 eV of the Fermi level the density of states, per eV and atom and averaged over about 0.1 eV, is highest (1.61) at −1.30 eV. Within 1.5 eV of the Fermi level it is lowest (0.56) at +0.10 eV.", "The remaining notes are on the crystal's structure and ground state.", "The crystal lies 64 meV per atom above another structure of this formula, a measured one (COD 9013737) in space group Pm-3m."]}, "run_times": {"this_property": ["Our DFT code, r²SCAN single point with density of states (8 atoms, 448 k-points, 2,520-point k-mesh for the density of states, spin-polarised): 2.0 min on 16 vCPUs (AMD EPYC)."]}}